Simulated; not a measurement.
{"material": "amorphous SiO₂/largely crystalline HfO₂ with an oxide layer of 75% Mg and 25% V", "family": "dipole layers between amorphous silica and largely crystalline hafnia", "design": {"dopant": "V", "codopant": "Mg", "share": 75}, "added_cations_1e14_per_cm2": {"Mg": 5.44, "V": 1.81}, "method": "Learned potentials made this structure. NEP89 quenched the two films, and PET-MAD relaxed them, and then, with every mass set to 25 u, melted the middle of the stack at 5000 K, held it at 3200 K for 4.5 ps, cooled it to 1400 K in 9 ps and then to 100 K, and relaxed it. r²SCAN at 500 eV (PAW, Γ point, dipole correction) then relaxed it for up to 12 steps, towards 0.12 eV/Å. Atoms tagged 0 stayed where the potentials put them, and those tagged 2 moved as one body. The undoped stacks' and crystalline oxides' values were calculated beforehand in the DFT code, with the same PAW files. A threshold shift is the vacuum step of a blank, which is the same stack with a layer of HfO₂, less this stack's.", "check_against_measurements": "This method missed its check: for six elements, differences between mean shifts were 0.32 V off, where 0.25 was allowed and predicting no change gives 0.44. That supports a large change's direction, and not its size. The other quantities are unchecked. No measured shift was compared for V.", "limits": "There is no silicon channel, gate metal or fixed charge, and the layer was put at the interface by hand. The potentials have no explicit long-range electrostatics. PET-MAD's energies favour large dipoles more than r²SCAN's do, so it probably exaggerates differences between layers. The slab's free faces can set its gap. The melt's height is fixed by an assumed volume for each oxide, which the added thickness mostly repeats.", "note": "This is one small glass. Its step scatters from glass to glass by 0.6 to 1.2 V, depending on the layer, so only the mean of many is a prediction. A state's shares are as the DFT code divides it among the atoms, and another division would give other shares.", "zero_of_the_shifts": "The blank only adds HfO₂ to HfO₂, which should shift nothing, yet its vacuum step lies 0.26 ± 0.05 V from that of the stack with no layer, for an unknown cause. So the zero of these shifts is unsure by about that much, and those from the blank were mostly more negative than the measured ones.", "threshold_shift_of_all_cells_V": {"mean": -0.298, "standard_error": 0.081, "cells": 127, "mean_from_the_stack_with_no_layer": -0.029}, "r2SCAN": {"vacuum_step_hafnia_less_silica_eV": -2.829, "slab_gap_eV": 1.008, "highest_filled_state_shares": {"Si": 0.04, "O": 0.94, "Hf": 0.01, "Mg": 0.01, "V": 0.0}, "lowest_empty_state_shares": {"Si": 0.01, "O": 0.29, "Hf": 0.03, "Mg": 0.0, "V": 0.68}, "threshold_shift_V": 0.916, "largest_force_left_eV_per_angstrom": 0.094, "dopants": {"Mg": {"effective_coordination_number": 3.81, "oxygen_bond_angstrom": 2.007, "share_of_its_oxygens_on_Si": 0.5, "share_of_its_oxygens_on_Hf": 0.61}, "V": {"effective_coordination_number": 4.17, "oxygen_bond_angstrom": 1.753, "share_of_its_oxygens_on_Si": 0.22, "share_of_its_oxygens_on_Hf": 0.67}}, "Si_O_Si_bridges": 41, "oxygens_on_one_Si": 14, "O_O_bonds": 0}, "structure_from_the_learned_potentials": {"cell_angstrom": [10.5, 10.5, 29.0], "elements": "Si Si O O O O Si Si O Si Si Si O O Si O O O O O Si Si Si O Si Si O O Si Si O Si O O O O O Si Si O O O O O O O O O O O Si O Si O O O Si O O O Si O O O O O O O O Si Si O O O O O O O O Hf Hf O Hf Hf O O Hf O O Hf Hf O O O Hf O O O O O O O Hf O O Hf Hf Hf Hf O O Hf Hf O O O Hf Hf O O O O O O Hf O O Hf Hf O O O O Hf O O Hf O O O Hf O Hf O Mg O O Mg Mg O O Mg O O Mg O O O V V Mg O O", "tags": "0101000101110111110101010110000011101111000110111011010110100001100110101222221122222221122112121212111111122221122122211121221212122111112211111111111111111111111", "positions_angstrom": [[0.085, 1.847, 6.563], [1.106, 8.21, 9.605], [5.733, 1.923, 9.225], [1.628, 3.701, 11.799], [9.48, 2.924, 5.932], [9.494, 8.159, 6.503], [8.336, 3.964, 6.558], [1.146, 9.609, 14.051], [6.788, 7.422, 6.273], [2.876, 2.755, 11.47], [6.826, 1.374, 10.306], [2.558, 10.279, 11.538], [6.843, 3.628, 5.984], [3.994, 7.778, 13.959], [5.345, 7.111, 13.238], [9.905, 2.461, 12.677], [5.123, 5.774, 12.443], [0.042, 8.983, 13.096], [8.656, 5.58, 6.454], [8.673, 7.287, 13.186], [0.212, 9.227, 6.854], [10.498, 3.637, 11.795], [4.4, 2.756, 8.83], [4.072, 9.042, 16.414], [8.275, 7.118, 6.935], [8.84, 7.322, 10.027], [1.63, 9.177, 10.795], [4.267, 8.167, 5.491], [3.259, 9.254, 6.242], [3.869, 7.798, 8.61], [1.657, 8.867, 6.13], [5.261, 3.991, 6.245], [3.941, 2.771, 12.688], [8.171, 6.114, 10.89], [1.827, 8.622, 15.177], [4.216, 2.88, 5.62], [5.895, 8.311, 12.242], [5.415, 9.162, 10.948], [8.671, 5.84, 12.426], [3.672, 3.319, 10.147], [1.594, 2.156, 6.014], [10.28, 0.24, 6.367], [2.362, 7.375, 9.038], [4.919, 8.098, 9.808], [2.334, 10.2, 13.145], [8.092, 7.309, 8.555], [8.328, 1.564, 9.653], [2.261, 1.292, 11.074], [6.768, 2.197, 11.712], [3.715, 9.208, 7.812], [3.296, 7.904, 15.388], [8.791, 8.658, 10.977], [5.203, 6.975, 6.17], [7.694, 4.768, 13.2], [8.313, 3.641, 8.139], [8.178, 10.093, 13.186], [8.959, 8.837, 12.619], [0.012, 2.103, 8.164], [10.458, 7.106, 9.884], [4.516, 6.73, 7.61], [3.172, 1.799, 6.291], [5.078, 5.465, 5.545], [3.427, 1.845, 7.902], [10.105, 5.128, 12.355], [9.982, 3.575, 10.232], [3.462, 0.288, 5.734], [4.916, 3.97, 7.857], [4.111, 10.036, 11.307], [6.512, 10.261, 10.462], [9.313, 2.744, 9.032], [10.219, 6.986, 15.865], [0.502, 9.185, 8.472], [0.574, 0.423, 14.886], [4.248, 4.204, 21.696], [1.772, 2.448, 23.454], [4.581, 5.953, 23.507], [9.83, 2.446, 23.508], [1.772, 5.951, 23.454], [0.329, 2.391, 19.669], [1.421, 7.711, 19.359], [3.138, 9.45, 21.98], [7.021, 9.452, 23.452], [5.726, 7.699, 23.082], [0.474, 4.195, 23.083], [4.248, 0.701, 21.697], [1.72, 7.701, 21.495], [0.473, 7.697, 23.082], [0.819, 1.383, 17.432], [7.939, 9.409, 19.901], [0.476, 0.696, 23.083], [8.389, 9.449, 21.98], [8.105, 4.097, 17.875], [2.875, 4.246, 17.716], [9.5, 0.698, 21.696], [4.176, 2.556, 17.875], [6.971, 7.697, 21.495], [3.199, 7.827, 18.334], [1.772, 9.448, 23.454], [9.822, 2.725, 15.926], [7.022, 5.952, 23.455], [8.052, 5.866, 19.825], [5.679, 2.165, 19.157], [6.691, 4.159, 19.37], [5.495, 4.061, 14.666], [8.118, 2.462, 19.85], [4.231, 5.942, 18.065], [1.558, 4.216, 19.397], [3.137, 5.952, 21.981], [5.723, 0.699, 23.083], [4.58, 9.449, 23.507], [7.018, 2.448, 23.452], [1.595, 0.704, 19.365], [7.328, 7.81, 16.046], [9.831, 5.947, 23.505], [1.721, 4.2, 21.497], [2.827, 9.54, 19.891], [8.387, 2.446, 21.982], [8.388, 5.947, 21.98], [4.578, 2.453, 23.509], [8.347, 7.696, 18.063], [2.891, 2.494, 19.716], [0.438, 9.493, 18.95], [9.498, 4.195, 21.697], [6.344, 6.98, 14.564], [3.138, 2.452, 21.98], [6.97, 0.699, 21.496], [8.49, 0.774, 17.929], [5.723, 4.201, 23.084], [7.328, 4.18, 15.036], [6.968, 4.201, 21.498], [5.564, 5.939, 19.679], [1.721, 0.702, 21.496], [9.499, 7.698, 21.693], [6.806, 7.623, 19.343], [2.089, 2.961, 15.379], [0.307, 6.011, 19.733], [7.083, 0.659, 19.39], [2.863, 5.858, 19.755], [4.249, 7.701, 21.694], [9.83, 9.447, 23.507], [9.511, 2.536, 18.142], [9.451, 8.429, 15.785], [9.372, 5.818, 18.241], [5.51, 9.561, 18.913], [1.873, 4.965, 15.993], [3.253, 0.538, 18.018], [0.221, 4.268, 17.844], [9.353, 9.419, 17.652], [5.656, 3.918, 12.445], [8.801, 6.011, 16.128], [5.386, 4.246, 17.773], [8.257, 1.544, 12.976], [0.395, 7.074, 17.445], [0.689, 6.096, 15.018], [6.541, 0.871, 15.644], [3.306, 6.458, 16.174], [7.525, 2.268, 14.763], [6.992, 9.663, 16.3], [0.752, 1.904, 15.758], [3.959, 9.433, 18.132], [4.024, 2.763, 14.61], [4.834, 1.796, 16.184], [5.901, 7.148, 17.5]]}, "structure_after_r2SCAN": {"cell_angstrom": [10.5, 10.5, 29.0], "elements": "Si Si O O O O Si Si O Si Si Si O O Si O O O O O Si Si Si O Si Si O O Si Si O Si O O O O O Si Si O O O O O O O O O O O Si O Si O O O Si O O O Si O O O O O O O O Si Si O O O O O O O O Hf Hf O Hf Hf O O Hf O O Hf Hf O O O Hf O O O O O O O Hf O O Hf Hf Hf Hf O O Hf Hf O O O Hf Hf O O O O O O Hf O O Hf Hf O O O O Hf O O Hf O O O Hf O Hf O Mg O O Mg Mg O O Mg O O Mg O O O V V Mg O O", "tags": "0101000101110111110101010110000011101111000110111011010110100001100110101222221122222221122112121212111111122221122122211121221212122111112211111111111111111111111", "positions_angstrom": [[0.085, 1.847, 6.563], [1.092, 8.194, 9.588], [5.733, 1.923, 9.225], [1.588, 3.646, 11.866], [9.48, 2.924, 5.932], [9.494, 8.159, 6.503], [8.336, 3.964, 6.558], [0.922, 9.544, 13.859], [6.788, 7.422, 6.273], [2.826, 2.738, 11.378], [6.841, 1.36, 10.261], [2.494, 10.299, 11.482], [6.843, 3.628, 5.984], [3.654, 7.642, 13.593], [5.086, 7.011, 12.978], [9.947, 2.342, 12.86], [4.962, 5.671, 12.177], [-0.13, 8.86, 12.893], [8.656, 5.58, 6.454], [8.48, 7.157, 13.154], [0.212, 9.227, 6.854], [10.461, 3.526, 11.884], [4.4, 2.756, 8.83], [3.815, 8.834, 16.102], [8.275, 7.118, 6.935], [8.8, 7.243, 10.016], [1.614, 9.159, 10.774], [4.267, 8.167, 5.491], [3.259, 9.254, 6.242], [3.869, 7.798, 8.61], [1.657, 8.867, 6.13], [5.261, 3.991, 6.245], [3.953, 2.674, 12.527], [8.166, 5.981, 10.837], [1.571, 8.522, 14.959], [4.216, 2.88, 5.62], [5.771, 8.282, 12.189], [5.356, 9.199, 10.921], [8.536, 5.692, 12.4], [3.597, 3.355, 10.084], [1.594, 2.156, 6.014], [10.28, 0.24, 6.367], [2.362, 7.375, 9.038], [4.897, 8.12, 9.804], [2.135, 10.248, 13.075], [8.092, 7.309, 8.555], [8.328, 1.524, 9.594], [2.187, 1.292, 10.962], [6.815, 2.179, 11.664], [3.715, 9.208, 7.812], [3.014, 7.747, 15.05], [8.576, 8.556, 10.95], [5.203, 6.975, 6.17], [7.533, 4.64, 13.159], [8.313, 3.641, 8.139], [7.986, 9.955, 13.192], [8.758, 8.712, 12.571], [0.012, 2.103, 8.164], [10.43, 7.114, 9.926], [4.516, 6.73, 7.61], [3.172, 1.799, 6.291], [5.078, 5.465, 5.545], [3.427, 1.845, 7.902], [9.976, 4.986, 12.419], [9.94, 3.443, 10.337], [3.462, 0.288, 5.734], [4.916, 3.97, 7.857], [4.068, 10.08, 11.345], [6.48, 10.267, 10.464], [9.313, 2.744, 9.032], [9.904, 6.855, 15.571], [0.502, 9.185, 8.472], [0.174, 0.27, 14.676], [3.77, 3.991, 21.308], [1.293, 2.235, 23.066], [4.102, 5.74, 23.12], [9.352, 2.233, 23.12], [1.294, 5.738, 23.066], [-0.115, 2.167, 19.307], [0.989, 7.523, 18.967], [2.659, 9.237, 21.593], [6.542, 9.239, 23.064], [5.247, 7.486, 22.694], [-0.004, 3.983, 22.695], [3.77, 0.488, 21.309], [1.242, 7.488, 21.107], [-0.005, 7.484, 22.694], [0.476, 1.383, 17.008], [7.501, 9.216, 19.527], [-0.002, 0.484, 22.696], [7.91, 9.236, 21.593], [7.625, 3.905, 17.385], [2.434, 4.065, 17.323], [9.022, 0.485, 21.308], [3.734, 2.32, 17.524], [6.492, 7.484, 21.107], [2.784, 7.623, 17.958], [1.293, 9.236, 23.066], [9.423, 2.728, 15.574], [6.544, 5.739, 23.067], [7.6, 5.611, 19.447], [5.238, 1.916, 18.784], [6.254, 3.943, 18.983], [5.341, 3.972, 14.634], [7.673, 2.3, 19.453], [3.83, 5.736, 17.711], [1.137, 4.018, 19.016], [2.659, 5.74, 21.593], [5.245, 0.486, 22.695], [4.101, 9.237, 23.12], [6.54, 2.236, 23.065], [1.133, 0.515, 18.949], [7.02, 7.635, 15.758], [9.353, 5.734, 23.118], [1.242, 3.987, 21.11], [2.38, 9.332, 19.505], [7.909, 2.234, 21.594], [7.91, 5.735, 21.592], [4.099, 2.24, 23.121], [7.991, 7.498, 17.776], [2.454, 2.295, 19.344], [0.007, 9.326, 18.565], [9.02, 3.982, 21.309], [5.964, 6.889, 14.354], [2.66, 2.239, 21.593], [6.492, 0.486, 21.108], [8.147, 0.596, 17.603], [5.244, 3.988, 22.696], [7.182, 3.908, 15.002], [6.49, 3.988, 21.11], [5.122, 5.742, 19.336], [1.242, 0.489, 21.108], [9.021, 7.486, 21.306], [6.378, 7.423, 18.971], [1.756, 2.857, 14.978], [-0.132, 5.831, 19.421], [6.669, 0.456, 18.979], [2.422, 5.66, 19.381], [3.771, 7.489, 21.306], [9.352, 9.234, 23.12], [9.111, 2.355, 17.742], [9.14, 8.291, 15.537], [8.968, 5.638, 17.925], [5.08, 9.329, 18.595], [1.601, 4.842, 15.546], [2.816, 0.319, 17.639], [-0.239, 4.097, 17.56], [8.916, 9.274, 17.306], [5.647, 3.863, 12.333], [8.513, 5.852, 15.818], [4.912, 4.014, 17.477], [8.195, 1.411, 12.938], [0.048, 6.878, 17.156], [0.416, 6.042, 14.711], [6.129, 0.548, 15.226], [3.017, 6.286, 15.799], [7.2, 2.004, 14.597], [6.666, 9.472, 16.155], [0.351, 1.882, 15.283], [3.545, 9.227, 17.794], [3.853, 2.707, 14.401], [4.461, 1.546, 15.875], [5.56, 6.902, 17.162]]}, "run_times": ["melt and quench of 2 cells with the learned potential PET-MAD, 64 runs (163 atoms): 3,228 to 6,364 s each on 4 vCPUs (AMD EPYC, Intel Xeon).", "r²SCAN relaxation, 128 runs (163 atoms): 107 to 753 s each on 16 vCPUs (AMD EPYC, Intel Xeon).", "HSE06 single point, 4 runs (163 atoms): 547 to 902 s each on 16 vCPUs (AMD EPYC, Intel Xeon)."]}